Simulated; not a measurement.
{"material": "amorphous Mg₀.₆B₀.₄O₁.₂ on GaN", "family": "amorphous insulators on GaN and silicon carbide", "design": {"channel": "GaN", "host": "Mg", "guest": "B", "share": 0.4, "nitrogen": 0}, "what": "one periodic stack of amorphous Mg₀.₆B₀.₄O₁.₂ and GaN(0001), with two interfaces", "formula": "Ga120Mg39B26H18N120O87", "method": "Quenched from the melt with the learned potential PET-MAD, and partly relaxed in r²SCAN with the channel's inner planes held. The barriers use this stack's line-up, HSE06 edges for the channel, and dielectric-dependent PBE0 edges for the vibrating glass. The channel is two mirrored halves, whose backs are capped with hydrogen and face each other across a gap.", "check_against_measurements": {"summary": "Barriers for holes were compared with 18 photoemission values from three groups, mostly of simple oxides on GaN. A change of insulator within one group's values was 0.63 eV off, against 1.03 eV for predicting no change, but among the metal oxides alone it was hardly better than predicting no change. Barriers for electrons failed the same check (1.6 eV off, no better than no change), and oxynitrides, the interface's own dipole and the other properties are unchecked.", "properties": {"barrier for holes": {"bar": "missed, with an error in a change of 0.63 eV, where 0.5 was allowed and predicting no change gives 1.03", "least_change_taken_as_resolved": "0.65 eV"}}, "failed": {"barrier for electrons": "an error in a change of 1.63 eV, against a bar of 0.50 and 1.60 for predicting no change"}}, "known_limit": "Against 12 measured cases on GaN and SiC, ten of this method's conduction edges were within about 0.8 eV, as often high as low. MgO's was about 3 eV too low, and that of an oxide of Al and Ti 1.5 eV too high. So a change in the barrier for electrons between insulators was no better than predicting none.", "caveats": ["By our own rule, a cell is partly crystallised if its cations' strongest Bragg peak is over half a perfect crystal's. Glassy ones have 0.15 to 0.4 of it, and some lie between.", "The hybrid's gaps of these glasses can miss those of real films by about 2 eV either way. Silica's is 9.9 eV against a measured 8.9 (Afanas'ev and Stesmans, 2000), and MgO's barriers on GaN are 2.3 eV for holes and 0.1 for electrons, against a measured 1.2 and 2.8 (Supardan and colleagues, 2019)."], "why_null": "On GaN, this method put the conduction edge about 3 eV too low for MgO, and 1.5 eV too high for an oxide of Al and Ti, so it gives no barrier for electrons for insulators like those.", "against_photoemission": "This very pair wasn't compared. In the check's MgO on GaN, the insulator's conduction edge over the channel's valence edge is 2.91 eV below one group's measured value, and the barrier for holes is 1.12 eV above one group's measured value. This design may miss by another amount.", "quench_ps": 14.1, "partly_crystallised": false, "strongest_bragg_peak_of_the_cations": 0.183, "barriers_ev": {"electrons": null, "holes": 1.951}, "r2scan_gap_at_one_k_point_ev": 1.962, "largest_force_left_ev_angstrom": 0.145, "structure_from_learned_potential": {"lattice_angstrom": [[9.567, 5.524, 0.0], [-9.567, 5.524, 0.0], [0.0, 0.0, 47.789]], "sites_fractional": [["Ga", 0.9911, 0.4898, 0.5874], ["Ga", 0.1682, 0.8291, 0.586], ["Ga", 0.9987, 0.9953, 0.591], ["Ga", 0.1643, 0.327, 0.5891], ["Ga", 0.3381, 0.6604, 0.5845], ["Ga", 0.3301, 0.1608, 0.5858], ["Ga", 0.4996, 0.5002, 0.5833], ["Ga", 0.6712, 0.8368, 0.588], ["Ga", 0.4931, 0.9912, 0.5865], ["Ga", 0.6682, 0.3308, 0.5847], ["Ga", 0.8334, 0.6647, 0.5889], ["Ga", 0.8282, 0.167, 0.5872], ["N", 0.1644, 0.657, 0.5747], ["N", 0.331, 0.995, 0.5727], ["N", 0.1618, 0.1613, 0.5746], ["N", 0.3269, 0.4891, 0.5723], ["N", 0.502, 0.8308, 0.5726], ["N", 0.5005, 0.3314, 0.5733], ["N", 0.6695, 0.6687, 0.5738], ["N", 0.8386, 0.0044, 0.5746], ["N", 0.6595, 0.1588, 0.5731], ["N", 0.8326, 0.4996, 0.5727], ["N", 0.0019, 0.8329, 0.5747], ["N", 0.9998, 0.3295, 0.5743], ["Ga", 0.1658, 0.6649, 0.533], ["Ga", 0.3333, 0.9994, 0.5322], ["Ga", 0.1647, 0.1656, 0.5336], ["Ga", 0.3314, 0.4976, 0.532], ["Ga", 0.5013, 0.8336, 0.5324], ["Ga", 0.5001, 0.3326, 0.5323], ["Ga", 0.6684, 0.6683, 0.5329], ["Ga", 0.835, 0.0009, 0.5336], ["Ga", 0.6658, 0.165, 0.5324], ["Ga", 0.8338, 0.5011, 0.5325], ["Ga", 0.0, 0.8342, 0.5336], ["Ga", 0.0006, 0.3329, 0.5332], ["N", 0.0, 0.5, 0.5194], ["N", 0.1667, 0.8333, 0.5194], ["N", 0.0, 0.0, 0.5194], ["N", 0.1667, 0.3333, 0.5194], ["N", 0.3333, 0.6667, 0.5194], ["N", 0.3333, 0.1667, 0.5194], ["N", 0.5, 0.5, 0.5194], ["N", 0.6667, 0.8333, 0.5194], ["N", 0.5, 0.0, 0.5194], ["N", 0.6667, 0.3333, 0.5194], ["N", 0.8333, 0.6667, 0.5194], ["N", 0.8333, 0.1667, 0.5194], ["Ga", 0.0, 0.5, 0.4784], ["Ga", 0.1667, 0.8333, 0.4784], ["Ga", 0.0, 0.0, 0.4784], ["Ga", 0.1667, 0.3333, 0.4784], ["Ga", 0.3333, 0.6667, 0.4784], ["Ga", 0.3333, 0.1667, 0.4784], ["Ga", 0.5, 0.5, 0.4784], ["Ga", 0.6667, 0.8333, 0.4784], ["Ga", 0.5, 0.0, 0.4784], ["Ga", 0.6667, 0.3333, 0.4784], ["Ga", 0.8333, 0.6667, 0.4784], ["Ga", 0.8333, 0.1667, 0.4784], ["N", 0.1667, 0.6667, 0.465], ["N", 0.3333, 1.0, 0.465], ["N", 0.1667, 0.1667, 0.465], ["N", 0.3333, 0.5, 0.465], ["N", 0.5, 0.8333, 0.465], ["N", 0.5, 0.3333, 0.465], ["N", 0.6667, 0.6667, 0.465], ["N", 0.8333, 1.0, 0.465], ["N", 0.6667, 0.1667, 0.465], ["N", 0.8333, 0.5, 0.465], ["N", 0.0, 0.8333, 0.465], ["N", 1.0, 0.3333, 0.465], ["Ga", 0.1667, 0.6667, 0.4241], ["Ga", 0.3333, 1.0, 0.4241], ["Ga", 0.1667, 0.1667, 0.4241], ["Ga", 0.3333, 0.5, 0.4241], ["Ga", 0.5, 0.8333, 0.4241], ["Ga", 0.5, 0.3333, 0.4241], ["Ga", 0.6667, 0.6667, 0.4241], ["Ga", 0.8333, 1.0, 0.4241], ["Ga", 0.6667, 0.1667, 0.4241], ["Ga", 0.8333, 0.5, 0.4241], ["Ga", 0.0, 0.8333, 0.4241], ["Ga", 1.0, 0.3333, 0.4241], ["N", 0.0, 0.5, 0.4107], ["N", 0.1667, 0.8333, 0.4107], ["N", 0.0, 0.0, 0.4107], ["N", 0.1667, 0.3333, 0.4107], ["N", 0.3333, 0.6667, 0.4107], ["N", 0.3333, 0.1667, 0.4107], ["N", 0.5, 0.5, 0.4107], ["N", 0.6667, 0.8333, 0.4107], ["N", 0.5, 0.0, 0.4107], ["N", 0.6667, 0.3333, 0.4107], ["N", 0.8333, 0.6667, 0.4107], ["N", 0.8333, 0.1667, 0.4107], ["Ga", 0.0, 0.5, 0.3697], ["Ga", 0.1667, 0.8333, 0.3697], ["Ga", 0.0, 0.0, 0.3697], ["Ga", 0.1667, 0.3333, 0.3697], ["Ga", 0.3333, 0.6667, 0.3697], ["Ga", 0.3333, 0.1667, 0.3697], ["Ga", 0.5, 0.5, 0.3697], ["Ga", 0.6667, 0.8333, 0.3697], ["Ga", 0.5, 0.0, 0.3697], ["Ga", 0.6667, 0.3333, 0.3697], ["Ga", 0.8333, 0.6667, 0.3697], ["Ga", 0.8333, 0.1667, 0.3697], ["N", 0.1667, 0.6667, 0.3563], ["N", 0.3333, 1.0, 0.3563], ["N", 0.1667, 0.1667, 0.3563], ["N", 0.3333, 0.5, 0.3563], ["N", 0.5, 0.8333, 0.3563], ["N", 0.5, 0.3333, 0.3563], ["N", 0.6667, 0.6667, 0.3563], ["N", 0.8333, 1.0, 0.3563], ["N", 0.6667, 0.1667, 0.3563], ["N", 0.8333, 0.5, 0.3563], ["N", 0.0, 0.8333, 0.3563], ["N", 1.0, 0.3333, 0.3563], ["H", 0.3333, 1.0, 0.335], ["H", 0.1667, 0.1667, 0.335], ["H", 0.3333, 0.5, 0.335], ["H", 0.5, 0.8333, 0.335], ["H", 0.6667, 0.6667, 0.335], ["H", 0.6667, 0.1667, 0.335], ["H", 0.8333, 0.5, 0.335], ["H", 0.0, 0.8333, 0.335], ["H", 1.0, 0.3333, 0.335], ["Ga", 0.0009, 0.5022, 0.0023], ["Ga", 0.1643, 0.8354, 0.0017], ["Ga", 0.0057, 0.0002, 0.0025], ["Ga", 0.173, 0.3407, 0.9988], ["Ga", 0.3439, 0.6749, 0.0028], ["Ga", 0.335, 0.1711, 0.0008], ["Ga", 0.5092, 0.5091, 0.9992], ["Ga", 0.6658, 0.8415, 0.0024], ["Ga", 0.4985, 0.0123, 0.9991], ["Ga", 0.6777, 0.3423, 0.9979], ["Ga", 0.8308, 0.6721, 0.0012], ["Ga", 0.8416, 0.1768, 0.9988], ["N", 0.1715, 0.6705, 0.0128], ["N", 0.3298, 0.0025, 0.0142], ["N", 0.1692, 0.1722, 0.0133], ["N", 0.3406, 0.5041, 0.0136], ["N", 0.5029, 0.8486, 0.0146], ["N", 0.5068, 0.3384, 0.0116], ["N", 0.6669, 0.6753, 0.0148], ["N", 0.8386, 0.0059, 0.0128], ["N", 0.6717, 0.1733, 0.0121], ["N", 0.8364, 0.5077, 0.0142], ["N", 0.9986, 0.8325, 0.0153], ["N", 0.0071, 0.3394, 0.0141], ["Ga", 0.1672, 0.6671, 0.0545], ["Ga", 0.3334, 0.0003, 0.0547], ["Ga", 0.1674, 0.1681, 0.0544], ["Ga", 0.3343, 0.4996, 0.0543], ["Ga", 0.5006, 0.8361, 0.055], ["Ga", 0.5018, 0.3345, 0.0535], ["Ga", 0.6664, 0.6673, 0.0549], ["Ga", 0.8341, 0.0012, 0.0542], ["Ga", 0.6675, 0.1677, 0.0535], ["Ga", 0.833, 0.5005, 0.0546], ["Ga", 0.9994, 0.8326, 0.0554], ["Ga", 0.0011, 0.3334, 0.0545], ["N", 0.0, 0.5, 0.0677], ["N", 0.1667, 0.8333, 0.0677], ["N", 0.0, 0.0, 0.0677], ["N", 0.1667, 0.3333, 0.0677], ["N", 0.3333, 0.6667, 0.0677], ["N", 0.3333, 0.1667, 0.0677], ["N", 0.5, 0.5, 0.0677], ["N", 0.6667, 0.8333, 0.0677], ["N", 0.5, 0.0, 0.0677], ["N", 0.6667, 0.3333, 0.0677], ["N", 0.8333, 0.6667, 0.0677], ["N", 0.8333, 0.1667, 0.0677], ["Ga", 0.0, 0.5, 0.1087], ["Ga", 0.1667, 0.8333, 0.1087], ["Ga", 0.0, 0.0, 0.1087], ["Ga", 0.1667, 0.3333, 0.1087], ["Ga", 0.3333, 0.6667, 0.1087], ["Ga", 0.3333, 0.1667, 0.1087], ["Ga", 0.5, 0.5, 0.1087], ["Ga", 0.6667, 0.8333, 0.1087], ["Ga", 0.5, 0.0, 0.1087], ["Ga", 0.6667, 0.3333, 0.1087], ["Ga", 0.8333, 0.6667, 0.1087], ["Ga", 0.8333, 0.1667, 0.1087], ["N", 0.1667, 0.6667, 0.1221], ["N", 0.3333, 1.0, 0.1221], ["N", 0.1667, 0.1667, 0.1221], ["N", 0.3333, 0.5, 0.1221], ["N", 0.5, 0.8333, 0.1221], ["N", 0.5, 0.3333, 0.1221], ["N", 0.6667, 0.6667, 0.1221], ["N", 0.8333, 1.0, 0.1221], ["N", 0.6667, 0.1667, 0.1221], ["N", 0.8333, 0.5, 0.1221], ["N", 0.0, 0.8333, 0.1221], ["N", 1.0, 0.3333, 0.1221], ["Ga", 0.1667, 0.6667, 0.163], ["Ga", 0.3333, 1.0, 0.163], ["Ga", 0.1667, 0.1667, 0.163], ["Ga", 0.3333, 0.5, 0.163], ["Ga", 0.5, 0.8333, 0.163], ["Ga", 0.5, 0.3333, 0.163], ["Ga", 0.6667, 0.6667, 0.163], ["Ga", 0.8333, 1.0, 0.163], ["Ga", 0.6667, 0.1667, 0.163], ["Ga", 0.8333, 0.5, 0.163], ["Ga", 0.0, 0.8333, 0.163], ["Ga", 1.0, 0.3333, 0.163], ["N", 0.0, 0.5, 0.1764], ["N", 0.1667, 0.8333, 0.1764], ["N", 0.0, 0.0, 0.1764], ["N", 0.1667, 0.3333, 0.1764], ["N", 0.3333, 0.6667, 0.1764], ["N", 0.3333, 0.1667, 0.1764], ["N", 0.5, 0.5, 0.1764], ["N", 0.6667, 0.8333, 0.1764], ["N", 0.5, 0.0, 0.1764], ["N", 0.6667, 0.3333, 0.1764], ["N", 0.8333, 0.6667, 0.1764], ["N", 0.8333, 0.1667, 0.1764], ["Ga", 0.0, 0.5, 0.2174], ["Ga", 0.1667, 0.8333, 0.2174], ["Ga", 0.0, 0.0, 0.2174], ["Ga", 0.1667, 0.3333, 0.2174], ["Ga", 0.3333, 0.6667, 0.2174], ["Ga", 0.3333, 0.1667, 0.2174], ["Ga", 0.5, 0.5, 0.2174], ["Ga", 0.6667, 0.8333, 0.2174], ["Ga", 0.5, 0.0, 0.2174], ["Ga", 0.6667, 0.3333, 0.2174], ["Ga", 0.8333, 0.6667, 0.2174], ["Ga", 0.8333, 0.1667, 0.2174], ["N", 0.1667, 0.6667, 0.2308], ["N", 0.3333, 1.0, 0.2308], ["N", 0.1667, 0.1667, 0.2308], ["N", 0.3333, 0.5, 0.2308], ["N", 0.5, 0.8333, 0.2308], ["N", 0.5, 0.3333, 0.2308], ["N", 0.6667, 0.6667, 0.2308], ["N", 0.8333, 1.0, 0.2308], ["N", 0.6667, 0.1667, 0.2308], ["N", 0.8333, 0.5, 0.2308], ["N", 0.0, 0.8333, 0.2308], ["N", 1.0, 0.3333, 0.2308], ["H", 0.3333, 1.0, 0.2521], ["H", 0.1667, 0.1667, 0.2521], ["H", 0.3333, 0.5, 0.2521], ["H", 0.5, 0.8333, 0.2521], ["H", 0.6667, 0.6667, 0.2521], ["H", 0.6667, 0.1667, 0.2521], ["H", 0.8333, 0.5, 0.2521], ["H", 0.0, 0.8333, 0.2521], ["H", 1.0, 0.3333, 0.2521], ["Mg", 0.3376, 0.5291, 0.9366], ["B", 0.2204, 0.63, 0.8953], ["O", 0.8609, 0.6747, 0.6262], ["B", 0.5196, 0.7674, 0.9513], ["O", 0.1324, 0.4436, 0.6673], ["Mg", 0.3255, 0.1269, 0.7761], ["O", 0.3681, 0.4059, 0.9125], ["O", 0.88, 0.7364, 0.8718], ["O", 0.3398, 0.1672, 0.6232], ["Mg", 0.9433, 0.3218, 0.6898], ["O", 0.0034, 0.202, 0.6665], ["B", 0.8058, 0.3266, 0.6336], ["O", 0.6063, 0.7059, 0.8135], ["O", 0.7577, 0.4418, 0.7518], ["Mg", 0.0246, 0.0599, 0.841], ["Mg", 0.886, 0.3656, 0.7465], ["O", 0.4435, 0.9558, 0.7122], ["Mg", 0.4352, 0.9146, 0.8007], ["O", 0.8531, 0.2348, 0.8238], ["B", 0.1101, 0.5712, 0.7276], ["Mg", 0.5046, 0.5118, 0.79], ["Mg", 0.0933, 0.6528, 0.9355], ["O", 0.3596, 0.038, 0.8069], ["O", 0.4915, 0.4565, 0.7292], ["O", 0.3211, 0.154, 0.9619], ["O", 0.6479, 0.3323, 0.8877], ["Mg", 0.8652, 0.8036, 0.9084], ["O", 0.8217, 0.9547, 0.91], ["O", 0.1223, 0.8225, 0.9633], ["O", 0.505, 0.7334, 0.9241], ["O", 0.7271, 0.8929, 0.7792], ["Mg", 0.7728, 0.05, 0.7477], ["Mg", 0.534, 0.8311, 0.6468], ["O", 0.3936, 0.6535, 0.6209], ["O", 0.5791, 0.7175, 0.8705], ["O", 0.7909, 0.324, 0.666], ["O", 0.0631, 0.4577, 0.8144], ["O", 0.2207, 0.6884, 0.7155], ["Mg", 0.0349, 0.3378, 0.9389], ["O", 0.3669, 0.0774, 0.9202], ["B", 0.4294, 0.5351, 0.7351], ["O", 0.4493, 0.9355, 0.6244], ["O", 0.1072, 0.5139, 0.753], ["Mg", 0.3094, 0.0771, 0.8422], ["Mg", 0.2442, 0.2431, 0.9328], ["O", 0.9842, 0.4896, 0.9632], ["O", 0.6976, 0.8736, 0.6251], ["O", 0.3299, 0.7936, 0.6622], ["O", 0.5068, 0.2574, 0.847], ["O", 0.6495, 0.8599, 0.9633], ["B", 0.0149, 0.7927, 0.859], ["Mg", 0.1616, 0.6317, 0.8358], ["O", 0.0671, 0.245, 0.8194], ["B", 0.0002, 0.3219, 0.8187], ["O", 0.9207, 0.9962, 0.7381], ["O", 0.6946, 0.6221, 0.9194], ["O", 0.9389, 0.4558, 0.6257], ["O", 0.7023, 0.4694, 0.685], ["Mg", 0.6287, 0.0862, 0.6955], ["B", 0.3216, 0.8458, 0.6364], ["B", 0.7758, 0.5753, 0.7546], ["B", 0.8563, 0.4605, 0.949], ["O", 0.1056, 0.9396, 0.8613], ["Mg", 0.6226, 0.8623, 0.8966], ["O", 0.1709, 0.5275, 0.9173], ["O", 0.6135, 0.0262, 0.8827], ["O", 0.165, 0.3124, 0.6289], ["B", 0.4445, 0.003, 0.7394], ["B", 0.7006, 0.8688, 0.6948], ["O", 0.308, 0.4251, 0.8109], ["O", 0.4908, 0.4969, 0.6226], ["O", 0.6389, 0.1279, 0.8006], ["Mg", 0.0084, 0.6474, 0.642], ["Mg", 0.5202, 0.5486, 0.8929], ["B", 0.3876, 0.0896, 0.9486], ["Mg", 0.5273, 0.5102, 0.6889], ["Mg", 0.4325, 0.7729, 0.7319], ["Mg", 0.5389, 0.2248, 0.8089], ["O", 0.0553, 0.883, 0.9218], ["Mg", 0.7773, 0.5305, 0.8935], ["O", 0.0053, 0.9666, 0.9634], ["B", 0.9332, 0.0836, 0.8981], ["O", 0.4027, 0.5946, 0.7125], ["O", 0.4713, 0.6165, 0.6622], ["Mg", 0.4462, 0.7037, 0.8402], ["B", 0.7772, 0.1926, 0.7977], ["Mg", 0.5056, 0.3341, 0.6344], ["O", 0.8618, 0.6832, 0.7368], ["O", 0.997, 0.9959, 0.6309], ["Mg", 0.5522, 0.3348, 0.7472], ["Mg", 0.893, 0.8128, 0.6545], ["O", 0.8046, 0.6754, 0.963], ["O", 0.8105, 0.1992, 0.6254], ["B", 0.0608, 0.8913, 0.9501], ["O", 0.267, 0.6206, 0.8695], ["O", 0.4761, 0.3194, 0.7842], ["Mg", 0.2365, 0.8618, 0.6902], ["O", 0.8919, 0.5255, 0.9237], ["B", 0.0337, 0.0366, 0.7509], ["O", 0.1981, 0.3589, 0.9607], ["B", 0.68, 0.6079, 0.9485], ["Mg", 0.2235, 0.92, 0.896], ["Mg", 0.5321, 0.1417, 0.8972], ["Mg", 0.1868, 0.1383, 0.6472], ["O", 0.4488, 0.9162, 0.7595], ["O", 0.8776, 0.1865, 0.9617], ["O", 0.8513, 0.2159, 0.774], ["O", 0.7641, 0.799, 0.6855], ["Mg", 0.7542, 0.0502, 0.8457], ["O", 0.2109, 0.7451, 0.9037], ["Mg", 0.8414, 0.0499, 0.6446], ["B", 0.1007, 0.3242, 0.6532], ["O", 0.0308, 0.1697, 0.9173], ["B", 0.4121, 0.1942, 0.6794], ["O", 0.2952, 0.0689, 0.6802], ["O", 0.1417, 0.0749, 0.7649], ["O", 0.7281, 0.3797, 0.9602], ["O", 0.4695, 0.0472, 0.9621], ["B", 0.2166, 0.2974, 0.8204], ["O", 0.4098, 0.5732, 0.7613], ["O", 0.55, 0.5421, 0.9611], ["O", 0.6787, 0.3285, 0.6237], ["O", 0.2286, 0.1912, 0.8319], ["O", 0.0254, 0.7549, 0.6761], ["O", 0.654, 0.8591, 0.7226], ["O", 0.3222, 0.709, 0.8104], ["O", 0.5333, 0.9226, 0.8394], ["O", 0.4422, 0.1241, 0.7444], ["B", 0.5894, 0.3603, 0.8646], ["O", 0.7977, 0.1971, 0.7186], ["O", 0.9838, 0.4968, 0.7122], ["O", 0.6268, 0.5004, 0.8628], ["O", 0.3936, 0.9924, 0.8688], ["B", 0.7138, 0.8386, 0.8049], ["O", 0.1923, 0.8032, 0.6246], ["O", 0.8103, 0.9136, 0.8272], ["B", 0.448, 0.5821, 0.6347], ["Mg", 0.757, 0.784, 0.7478], ["O", 0.4135, 0.3149, 0.6721], ["O", 0.556, 0.2161, 0.6816], ["Mg", 0.293, 0.6091, 0.6812], ["Mg", 0.7129, 0.7013, 0.8471], ["O", 0.6771, 0.9567, 0.6765], ["B", 0.5043, 0.9742, 0.8626], ["Mg", 0.2391, 0.5403, 0.7858], ["O", 0.6985, 0.6069, 0.7722], ["O", 0.3934, 0.6915, 0.9656], ["Mg", 0.8597, 0.0158, 0.949], ["B", 0.6846, 0.3452, 0.6773], ["O", 0.0503, 0.707, 0.8476], ["Mg", 0.895, 0.6136, 0.7023], ["O", 0.9241, 0.1024, 0.8706]]}, "structure_after_r2scan": {"lattice_angstrom": [[9.567, 5.524, 0.0], [-9.567, 5.524, 0.0], [0.0, 0.0, 47.789]], "sites_fractional": [["Ga", 0.9907, 0.4894, 0.5875], ["Ga", 0.1678, 0.8293, 0.5861], ["Ga", 0.0003, 0.9974, 0.5903], ["Ga", 0.1641, 0.3281, 0.5887], ["Ga", 0.3388, 0.6608, 0.5851], ["Ga", 0.3305, 0.1615, 0.5854], ["Ga", 0.5005, 0.5012, 0.5837], ["Ga", 0.6715, 0.8378, 0.5879], ["Ga", 0.4928, 0.9918, 0.5864], ["Ga", 0.6681, 0.3311, 0.5846], ["Ga", 0.8352, 0.6663, 0.5891], ["Ga", 0.8275, 0.166, 0.588], ["N", 0.1649, 0.6572, 0.5749], ["N", 0.3307, 0.995, 0.5726], ["N", 0.1631, 0.1636, 0.5742], ["N", 0.3281, 0.4904, 0.5725], ["N", 0.5014, 0.831, 0.5727], ["N", 0.5011, 0.3327, 0.5732], ["N", 0.6703, 0.6693, 0.574], ["N", 0.8389, 0.005, 0.5745], ["N", 0.6598, 0.1591, 0.5732], ["N", 0.8329, 0.5002, 0.5728], ["N", 0.0027, 0.8338, 0.5744], ["N", 0.9988, 0.329, 0.5744], ["Ga", 0.1659, 0.6649, 0.5332], ["Ga", 0.3332, 0.9993, 0.5323], ["Ga", 0.1649, 0.1659, 0.5334], ["Ga", 0.3316, 0.4979, 0.5322], ["Ga", 0.5011, 0.8337, 0.5325], ["Ga", 0.5002, 0.333, 0.5324], ["Ga", 0.6686, 0.6684, 0.5331], ["Ga", 0.835, 0.0013, 0.5337], ["Ga", 0.6659, 0.165, 0.5326], ["Ga", 0.8338, 0.5013, 0.5326], ["Ga", 0.0001, 0.8342, 0.5335], ["Ga", 0.0002, 0.3327, 0.5333], ["N", 0.0, 0.5, 0.5194], ["N", 0.1667, 0.8333, 0.5194], ["N", 0.0, 0.0, 0.5194], ["N", 0.1667, 0.3333, 0.5194], ["N", 0.3333, 0.6667, 0.5194], ["N", 0.3333, 0.1667, 0.5194], ["N", 0.5, 0.5, 0.5194], ["N", 0.6667, 0.8333, 0.5194], ["N", 0.5, 0.0, 0.5194], ["N", 0.6667, 0.3333, 0.5194], ["N", 0.8333, 0.6667, 0.5194], ["N", 0.8333, 0.1667, 0.5194], ["Ga", 0.0, 0.5, 0.4784], ["Ga", 0.1667, 0.8333, 0.4784], ["Ga", 0.0, 0.0, 0.4784], ["Ga", 0.1667, 0.3333, 0.4784], ["Ga", 0.3333, 0.6667, 0.4784], ["Ga", 0.3333, 0.1667, 0.4784], ["Ga", 0.5, 0.5, 0.4784], ["Ga", 0.6667, 0.8333, 0.4784], ["Ga", 0.5, 0.0, 0.4784], ["Ga", 0.6667, 0.3333, 0.4784], ["Ga", 0.8333, 0.6667, 0.4784], ["Ga", 0.8333, 0.1667, 0.4784], ["N", 0.1667, 0.6667, 0.465], ["N", 0.3333, 1.0, 0.465], ["N", 0.1667, 0.1667, 0.465], ["N", 0.3333, 0.5, 0.465], ["N", 0.5, 0.8333, 0.465], ["N", 0.5, 0.3333, 0.465], ["N", 0.6667, 0.6667, 0.465], ["N", 0.8333, 1.0, 0.465], ["N", 0.6667, 0.1667, 0.465], ["N", 0.8333, 0.5, 0.465], ["N", 0.0, 0.8333, 0.465], ["N", 1.0, 0.3333, 0.465], ["Ga", 0.1667, 0.6667, 0.4241], ["Ga", 0.3333, 1.0, 0.4241], ["Ga", 0.1667, 0.1667, 0.4241], ["Ga", 0.3333, 0.5, 0.4241], ["Ga", 0.5, 0.8333, 0.4241], ["Ga", 0.5, 0.3333, 0.4241], ["Ga", 0.6667, 0.6667, 0.4241], ["Ga", 0.8333, 1.0, 0.4241], ["Ga", 0.6667, 0.1667, 0.4241], ["Ga", 0.8333, 0.5, 0.4241], ["Ga", 0.0, 0.8333, 0.4241], ["Ga", 1.0, 0.3333, 0.4241], ["N", 0.0, 0.5, 0.4107], ["N", 0.1667, 0.8333, 0.4107], ["N", 0.0, 0.0, 0.4107], ["N", 0.1667, 0.3333, 0.4107], ["N", 0.3333, 0.6667, 0.4107], ["N", 0.3333, 0.1667, 0.4107], ["N", 0.5, 0.5, 0.4107], ["N", 0.6667, 0.8333, 0.4107], ["N", 0.5, 0.0, 0.4107], ["N", 0.6667, 0.3333, 0.4107], ["N", 0.8333, 0.6667, 0.4107], ["N", 0.8333, 0.1667, 0.4107], ["Ga", 0.0, 0.5, 0.3697], ["Ga", 0.1667, 0.8333, 0.3697], ["Ga", 0.0, 0.0, 0.3697], ["Ga", 0.1667, 0.3333, 0.3697], ["Ga", 0.3333, 0.6667, 0.3697], ["Ga", 0.3333, 0.1667, 0.3697], ["Ga", 0.5, 0.5, 0.3697], ["Ga", 0.6667, 0.8333, 0.3697], ["Ga", 0.5, 0.0, 0.3697], ["Ga", 0.6667, 0.3333, 0.3697], ["Ga", 0.8333, 0.6667, 0.3697], ["Ga", 0.8333, 0.1667, 0.3697], ["N", 0.1667, 0.6667, 0.3563], ["N", 0.3333, 1.0, 0.3563], ["N", 0.1667, 0.1667, 0.3563], ["N", 0.3333, 0.5, 0.3563], ["N", 0.5, 0.8333, 0.3563], ["N", 0.5, 0.3333, 0.3563], ["N", 0.6667, 0.6667, 0.3563], ["N", 0.8333, 1.0, 0.3563], ["N", 0.6667, 0.1667, 0.3563], ["N", 0.8333, 0.5, 0.3563], ["N", 0.0, 0.8333, 0.3563], ["N", 1.0, 0.3333, 0.3563], ["H", 0.3333, 1.0, 0.335], ["H", 0.1667, 0.1667, 0.335], ["H", 0.3333, 0.5, 0.335], ["H", 0.5, 0.8333, 0.335], ["H", 0.6667, 0.6667, 0.335], ["H", 0.6667, 0.1667, 0.335], ["H", 0.8333, 0.5, 0.335], ["H", 0.0, 0.8333, 0.335], ["H", 1.0, 0.3333, 0.335], ["Ga", 0.9981, 0.4988, 0.0025], ["Ga", 0.1621, 0.8327, 0.0016], ["Ga", 0.0036, 0.9978, 0.0022], ["Ga", 0.1704, 0.3372, 0.9987], ["Ga", 0.3408, 0.6719, 0.0026], ["Ga", 0.3333, 0.1673, 0.9995], ["Ga", 0.5057, 0.5056, 0.9991], ["Ga", 0.6621, 0.8379, 0.002], ["Ga", 0.4964, 0.0088, 0.9988], ["Ga", 0.675, 0.3395, 0.998], ["Ga", 0.8278, 0.67, 0.0004], ["Ga", 0.8385, 0.1731, 0.9987], ["N", 0.1688, 0.6677, 0.0129], ["N", 0.3281, 0.0001, 0.014], ["N", 0.1684, 0.1693, 0.013], ["N", 0.3377, 0.5014, 0.0135], ["N", 0.5003, 0.8455, 0.0146], ["N", 0.5039, 0.3352, 0.0114], ["N", 0.6644, 0.6723, 0.0145], ["N", 0.836, 0.0022, 0.0127], ["N", 0.6692, 0.1706, 0.0121], ["N", 0.8342, 0.5063, 0.014], ["N", 0.9961, 0.8297, 0.015], ["N", 0.0045, 0.3358, 0.014], ["Ga", 0.1669, 0.6669, 0.0545], ["Ga", 0.3331, 0.0002, 0.0544], ["Ga", 0.1675, 0.1678, 0.0541], ["Ga", 0.334, 0.4992, 0.0542], ["Ga", 0.5003, 0.8359, 0.0549], ["Ga", 0.5011, 0.3337, 0.0533], ["Ga", 0.6662, 0.6671, 0.0547], ["Ga", 0.8336, 0.0007, 0.054], ["Ga", 0.6671, 0.1673, 0.0534], ["Ga", 0.8326, 0.5007, 0.0545], ["Ga", 0.9989, 0.8322, 0.0551], ["Ga", 0.0008, 0.3329, 0.0544], ["N", 0.0, 0.5, 0.0677], ["N", 0.1667, 0.8333, 0.0677], ["N", 0.0, 0.0, 0.0677], ["N", 0.1667, 0.3333, 0.0677], ["N", 0.3333, 0.6667, 0.0677], ["N", 0.3333, 0.1667, 0.0677], ["N", 0.5, 0.5, 0.0677], ["N", 0.6667, 0.8333, 0.0677], ["N", 0.5, 0.0, 0.0677], ["N", 0.6667, 0.3333, 0.0677], ["N", 0.8333, 0.6667, 0.0677], ["N", 0.8333, 0.1667, 0.0677], ["Ga", 0.0, 0.5, 0.1087], ["Ga", 0.1667, 0.8333, 0.1087], ["Ga", 0.0, 0.0, 0.1087], ["Ga", 0.1667, 0.3333, 0.1087], ["Ga", 0.3333, 0.6667, 0.1087], ["Ga", 0.3333, 0.1667, 0.1087], ["Ga", 0.5, 0.5, 0.1087], ["Ga", 0.6667, 0.8333, 0.1087], ["Ga", 0.5, 0.0, 0.1087], ["Ga", 0.6667, 0.3333, 0.1087], ["Ga", 0.8333, 0.6667, 0.1087], ["Ga", 0.8333, 0.1667, 0.1087], ["N", 0.1667, 0.6667, 0.1221], ["N", 0.3333, 1.0, 0.1221], ["N", 0.1667, 0.1667, 0.1221], ["N", 0.3333, 0.5, 0.1221], ["N", 0.5, 0.8333, 0.1221], ["N", 0.5, 0.3333, 0.1221], ["N", 0.6667, 0.6667, 0.1221], ["N", 0.8333, 1.0, 0.1221], ["N", 0.6667, 0.1667, 0.1221], ["N", 0.8333, 0.5, 0.1221], ["N", 0.0, 0.8333, 0.1221], ["N", 1.0, 0.3333, 0.1221], ["Ga", 0.1667, 0.6667, 0.163], ["Ga", 0.3333, 1.0, 0.163], ["Ga", 0.1667, 0.1667, 0.163], ["Ga", 0.3333, 0.5, 0.163], ["Ga", 0.5, 0.8333, 0.163], ["Ga", 0.5, 0.3333, 0.163], ["Ga", 0.6667, 0.6667, 0.163], ["Ga", 0.8333, 1.0, 0.163], ["Ga", 0.6667, 0.1667, 0.163], ["Ga", 0.8333, 0.5, 0.163], ["Ga", 0.0, 0.8333, 0.163], ["Ga", 1.0, 0.3333, 0.163], ["N", 0.0, 0.5, 0.1764], ["N", 0.1667, 0.8333, 0.1764], ["N", 0.0, 0.0, 0.1764], ["N", 0.1667, 0.3333, 0.1764], ["N", 0.3333, 0.6667, 0.1764], ["N", 0.3333, 0.1667, 0.1764], ["N", 0.5, 0.5, 0.1764], ["N", 0.6667, 0.8333, 0.1764], ["N", 0.5, 0.0, 0.1764], ["N", 0.6667, 0.3333, 0.1764], ["N", 0.8333, 0.6667, 0.1764], ["N", 0.8333, 0.1667, 0.1764], ["Ga", 0.0, 0.5, 0.2174], ["Ga", 0.1667, 0.8333, 0.2174], ["Ga", 0.0, 0.0, 0.2174], ["Ga", 0.1667, 0.3333, 0.2174], ["Ga", 0.3333, 0.6667, 0.2174], ["Ga", 0.3333, 0.1667, 0.2174], ["Ga", 0.5, 0.5, 0.2174], ["Ga", 0.6667, 0.8333, 0.2174], ["Ga", 0.5, 0.0, 0.2174], ["Ga", 0.6667, 0.3333, 0.2174], ["Ga", 0.8333, 0.6667, 0.2174], ["Ga", 0.8333, 0.1667, 0.2174], ["N", 0.1667, 0.6667, 0.2308], ["N", 0.3333, 1.0, 0.2308], ["N", 0.1667, 0.1667, 0.2308], ["N", 0.3333, 0.5, 0.2308], ["N", 0.5, 0.8333, 0.2308], ["N", 0.5, 0.3333, 0.2308], ["N", 0.6667, 0.6667, 0.2308], ["N", 0.8333, 1.0, 0.2308], ["N", 0.6667, 0.1667, 0.2308], ["N", 0.8333, 0.5, 0.2308], ["N", 0.0, 0.8333, 0.2308], ["N", 1.0, 0.3333, 0.2308], ["H", 0.3333, 1.0, 0.2521], ["H", 0.1667, 0.1667, 0.2521], ["H", 0.3333, 0.5, 0.2521], ["H", 0.5, 0.8333, 0.2521], ["H", 0.6667, 0.6667, 0.2521], ["H", 0.6667, 0.1667, 0.2521], ["H", 0.8333, 0.5, 0.2521], ["H", 0.0, 0.8333, 0.2521], ["H", 1.0, 0.3333, 0.2521], ["Mg", 0.3333, 0.5184, 0.9359], ["B", 0.1993, 0.6084, 0.8941], ["O", 0.8695, 0.6814, 0.6261], ["B", 0.5108, 0.7607, 0.9511], ["O", 0.1331, 0.4472, 0.667], ["Mg", 0.3265, 0.1209, 0.7781], ["O", 0.3545, 0.3879, 0.9121], ["O", 0.8734, 0.7188, 0.8733], ["O", 0.3401, 0.1681, 0.6227], ["Mg", 0.9381, 0.3187, 0.6894], ["O", 0.0029, 0.2056, 0.6658], ["B", 0.8023, 0.3245, 0.6338], ["O", 0.6091, 0.6862, 0.8129], ["O", 0.7518, 0.4427, 0.748], ["Mg", 0.0232, 0.0533, 0.8424], ["Mg", 0.8769, 0.3624, 0.746], ["O", 0.4404, 0.9527, 0.7134], ["Mg", 0.4312, 0.8941, 0.8014], ["O", 0.8705, 0.2204, 0.8239], ["B", 0.105, 0.5662, 0.7265], ["Mg", 0.4992, 0.4973, 0.7924], ["Mg", 0.0921, 0.6426, 0.9365], ["O", 0.3568, 0.0219, 0.8074], ["O", 0.4505, 0.41, 0.729], ["O", 0.3195, 0.1441, 0.9605], ["O", 0.6571, 0.3192, 0.8904], ["Mg", 0.8595, 0.786, 0.9105], ["O", 0.8114, 0.935, 0.9096], ["O", 0.1187, 0.8163, 0.9631], ["O", 0.496, 0.7256, 0.924], ["O", 0.7138, 0.8792, 0.7797], ["Mg", 0.7572, 0.0453, 0.7494], ["Mg", 0.5308, 0.8356, 0.6462], ["O", 0.3972, 0.6548, 0.6217], ["O", 0.5608, 0.6842, 0.8698], ["O", 0.7852, 0.3262, 0.6663], ["O", 0.063, 0.445, 0.8121], ["O", 0.2213, 0.6825, 0.7154], ["Mg", 0.0277, 0.3266, 0.9386], ["O", 0.3671, 0.062, 0.9191], ["B", 0.4056, 0.5008, 0.7374], ["O", 0.4453, 0.9357, 0.6242], ["O", 0.0951, 0.506, 0.7518], ["Mg", 0.2947, 0.0462, 0.8431], ["Mg", 0.2306, 0.2274, 0.9326], ["O", 0.98, 0.4813, 0.9637], ["O", 0.6942, 0.8757, 0.6248], ["O", 0.3276, 0.7923, 0.6622], ["O", 0.5044, 0.2203, 0.8528], ["O", 0.6415, 0.8523, 0.9631], ["B", 0.0024, 0.7747, 0.8581], ["Mg", 0.149, 0.6217, 0.8341], ["O", 0.0903, 0.2472, 0.8213], ["B", 0.0137, 0.3131, 0.819], ["O", 0.9213, 0.0073, 0.7429], ["O", 0.682, 0.6037, 0.9188], ["O", 0.9361, 0.4536, 0.6257], ["O", 0.69, 0.4693, 0.6838], ["Mg", 0.6211, 0.0917, 0.6957], ["B", 0.3185, 0.8463, 0.6366], ["B", 0.7617, 0.5723, 0.7505], ["B", 0.8533, 0.4566, 0.9496], ["O", 0.0959, 0.9203, 0.861], ["Mg", 0.613, 0.837, 0.8947], ["O", 0.1622, 0.5134, 0.9172], ["O", 0.6011, 0.0008, 0.8805], ["O", 0.1664, 0.3174, 0.6285], ["B", 0.4517, 0.0017, 0.7409], ["B", 0.717, 0.8982, 0.6929], ["O", 0.3368, 0.4335, 0.823], ["O", 0.4923, 0.4974, 0.623], ["O", 0.6438, 0.11, 0.8101], ["Mg", 0.0096, 0.6432, 0.6424], ["Mg", 0.5077, 0.5158, 0.8912], ["B", 0.3873, 0.0791, 0.9475], ["Mg", 0.4994, 0.4864, 0.6907], ["Mg", 0.4442, 0.7786, 0.7302], ["Mg", 0.5343, 0.2037, 0.8131], ["O", 0.054, 0.881, 0.9218], ["Mg", 0.7771, 0.5194, 0.8937], ["O", 0.0034, 0.9631, 0.9633], ["B", 0.9203, 0.066, 0.8979], ["O", 0.4067, 0.5885, 0.7159], ["O", 0.4671, 0.6092, 0.6636], ["Mg", 0.4188, 0.6519, 0.8389], ["B", 0.7771, 0.1844, 0.8011], ["Mg", 0.5043, 0.3328, 0.6349], ["O", 0.8549, 0.6859, 0.7345], ["O", 0.0045, 0.0025, 0.6297], ["Mg", 0.5468, 0.3293, 0.7497], ["Mg", 0.9169, 0.8269, 0.6542], ["O", 0.796, 0.6727, 0.962], ["O", 0.8074, 0.1978, 0.626], ["B", 0.0596, 0.888, 0.9501], ["O", 0.2405, 0.595, 0.8681], ["O", 0.4838, 0.3095, 0.7882], ["Mg", 0.2345, 0.8576, 0.6909], ["O", 0.8908, 0.5245, 0.9246], ["B", 0.0365, 0.0526, 0.7552], ["O", 0.1913, 0.3484, 0.9605], ["B", 0.6695, 0.5972, 0.948], ["Mg", 0.2148, 0.9045, 0.8964], ["Mg", 0.5228, 0.1221, 0.8926], ["Mg", 0.19, 0.1488, 0.6466], ["O", 0.4764, 0.9221, 0.7599], ["O", 0.8705, 0.1777, 0.9615], ["O", 0.8233, 0.2125, 0.7747], ["O", 0.8163, 0.878, 0.6812], ["Mg", 0.7371, 0.0315, 0.8445], ["O", 0.1837, 0.7213, 0.9017], ["Mg", 0.8404, 0.0389, 0.6469], ["B", 0.1004, 0.3279, 0.6527], ["O", 0.0158, 0.1544, 0.9173], ["B", 0.4012, 0.1856, 0.6792], ["O", 0.2898, 0.0583, 0.6804], ["O", 0.1481, 0.094, 0.7681], ["O", 0.7244, 0.3776, 0.9605], ["O", 0.467, 0.0364, 0.9616], ["B", 0.2375, 0.2998, 0.828], ["O", 0.3719, 0.5146, 0.764], ["O", 0.5405, 0.5335, 0.9608], ["O", 0.6761, 0.3279, 0.6235], ["O", 0.2385, 0.1857, 0.8386], ["O", 0.0263, 0.7505, 0.6764], ["O", 0.6644, 0.8638, 0.7204], ["O", 0.3093, 0.6913, 0.8084], ["O", 0.512, 0.8786, 0.8394], ["O", 0.4445, 0.1185, 0.7466], ["B", 0.5925, 0.3376, 0.8673], ["O", 0.7914, 0.1946, 0.7186], ["O", 0.981, 0.4955, 0.7107], ["O", 0.6242, 0.4737, 0.8624], ["O", 0.3733, 0.9524, 0.8678], ["B", 0.7088, 0.8229, 0.8052], ["O", 0.1896, 0.8025, 0.6247], ["O", 0.8048, 0.8996, 0.8271], ["B", 0.4487, 0.5812, 0.6357], ["Mg", 0.7579, 0.7894, 0.7475], ["O", 0.3935, 0.3013, 0.6711], ["O", 0.5481, 0.2161, 0.681], ["Mg", 0.2939, 0.6076, 0.6822], ["Mg", 0.7059, 0.682, 0.8478], ["O", 0.6618, 0.9634, 0.6757], ["B", 0.4853, 0.9358, 0.8617], ["Mg", 0.2222, 0.5311, 0.7835], ["O", 0.6691, 0.5929, 0.7655], ["O", 0.3834, 0.6851, 0.9652], ["Mg", 0.8502, 0.0061, 0.9483], ["B", 0.6772, 0.3459, 0.677], ["O", 0.0266, 0.6907, 0.8425], ["Mg", 0.8901, 0.6081, 0.7014], ["O", 0.9118, 0.0851, 0.8705]]}, "definitions": "The barrier for holes is the channel's valence edge less the insulator's, and that for electrons is the insulator's conduction edge less the channel's. By our own rule, the glass's valence edge passes over one filled level for every 20 anions, which in oxides usually puts it 0.2 to 0.7 eV under the highest, and with nitrogen can put it further. Its conduction edge passes over up to as many empty levels that are spread over fewer than ten atoms.", "run_times": ["r²SCAN and HSE06 on the channel's crystal (4 atoms): 11 s on 16 vCPUs (Intel Xeon).", "melt, quench and vibrations of the glass with PET-MAD, 6 runs (132 atoms): 3,853 to 4,611 s each on 4 vCPUs (AMD EPYC).", "r²SCAN relaxation of the glass in the DFT code, 6 runs (132 atoms): 146 to 517 s each on 16 vCPUs (AMD EPYC, Intel Xeon).", "levels of the glass in the DFT code, once with HSE06 and twice with dielectric-dependent PBE0, 6 runs (132 atoms): 343 to 592 s each on 16 vCPUs (Intel Xeon).", "melt and quench of the insulator on the channel with PET-MAD, 10 runs (320 atoms): 1,095 to 2,687 s each on 16 vCPUs (AMD EPYC, Intel Xeon).", "r²SCAN relaxation of the stack in the DFT code, 10 runs (410 atoms): 378 to 1,210 s each on 16 vCPUs (AMD EPYC, Intel Xeon)."]}